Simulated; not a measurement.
{"formula": "CaGeSeO6", "space_group": "P312", "property": "effective masses", "method": {"name": "r²SCAN without spin–orbit coupling or phonons, as the bare bands' conductivity masses, averaged over each edge's carriers at 300 K", "program": "The DFT code and BoltzTraP2 26.3.1", "known_error": "We have no test on bands as narrow as its holes', whose masses depend strongly on the functional, and whose real carriers often hop as small polarons, while in our tests the electrons' masses of 12 semiconductors were 8% off HSE06's."}, "notes": ["A carrier's mass is the harmonic mean over directions.", "The distance to the next band is the least at one k-point, among the states within 0.1 eV of the edge.", "Coordinates of k are in the reciprocal axes of the conventional cell.", "The remaining notes are on the crystal's structure and ground state.", "The gap in r²SCAN is typically 20 to 30% too narrow, by our tests."], "caution": "Some of these results are doubtful; see the notes after them.", "structure": {"cell": {"a": 4.871, "c": 5.08}, "sites": [["Ca", "1a", 0, 0, 0], ["Ge", "1d", "1/3", "2/3", 0.5], ["Se", "1f", "2/3", "1/3", 0.5], ["O", "6l", 0.3824, 0.0131, 0.7028]], "relaxed_in": "r²SCAN", "starting_structure": "a calculated one from the Open Quantum Materials Database"}, "values": {"electron_mass_mₑ": 0.62, "electron_masses_by_direction_mₑ": {"in the ab plane": 0.58, "along c": 0.74}, "electron_density_of_states_mass_mₑ": 0.6, "effective_density_of_conduction_states_at_300_K_per_cm3": 1.2e+19, "conduction_bottom_at": "Γ", "distance_to_the_next_conduction_band_eV": 3.09, "hole_mass_mₑ": 8.8, "hole_masses_by_direction_mₑ": {"in the ab plane": 11, "along c": 6.3}, "hole_density_of_states_mass_mₑ": 24, "effective_density_of_valence_states_at_300_K_per_cm3": 3e+21, "valence_top_at": "near k = (0.33, 0, 0)", "distance_to_the_next_valence_band_eV": 0.02}, "ground_state": {"method": "r²SCAN", "program": "dft", "energy_above_hull_meV_per_atom": 84, "magnetic_order": "none"}, "notes_on_the_results": {"notes": ["HSE06 puts the valence top near k = (0.25, 0, 0), so the holes' masses may differ from these."]}, "run_times": {"this_property": ["r²SCAN single point with band energies, 3 runs (9 atoms, 5×5×5 k-mesh): from 7 s (bands at 1 k-point) to 15 s (bands at 81 k-points) on 4 vCPUs (AMD EPYC), summing to 34 s.", "r²SCAN single point with band energies, 3 runs (9 atoms, 5×5×5 k-mesh): from 9 s to 16 s (both of those: bands at 320 k-points) on 16 vCPUs (AMD EPYC), summing to 35 s.", "BoltzTraP2, band interpolation and Boltzmann transport (9 atoms, 4 bands, 397 irreducible k-points): 7 s on 4 vCPUs (Intel Xeon).", "Together these used 12 vCPU-minutes."]}}